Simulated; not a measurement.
{"formula": "RuS3O9", "space_group": "Cc", "property": "spin–orbit splittings at the band edges", "method": {"name": "r²SCAN with spin–orbit coupling", "program": "dft", "known_error": "In our tests on 11 semiconductors with no atom heavier than tellurium, r²SCAN's split-off energies were typically 5% under the measured ones (in Carrier and Wei, arXiv:cond-mat/0403409), while its gaps are usually too narrow, and its spin splittings have had only one test against measurement (Sakano et al., arXiv:1205.3005)."}, "notes": ["The bands, and so the gap, were made self-consistent with spin–orbit coupling, with no atom moved.", "Coordinates of k are in the reciprocal axes of the conventional cell.", "The remaining notes are on the crystal's structure and ground state.", "The gap in r²SCAN is typically 20 to 30% too narrow, by our tests."], "caution": "Some of these results are doubtful; see the notes after them.", "values": {"r²SCAN_gap_without_the_coupling_eV": 1.62, "r²SCAN_gap_with_the_coupling_eV": 1.59, "valence_top_at": "near k = (0.08, 0, 0)", "conduction_bottom_at": "zone-boundary point k = (1, 0, 0)", "valence_spin_splitting_meV": 7, "valence_spin_splitting_coefficient_α_eV_Å": 0.09, "conduction_spin_splitting_meV": 0, "conduction_spin_splitting_coefficient_α_eV_Å": 0.07}, "structure": {"cell": {"a": 12.879, "b": 7.667, "c": 9.354, "beta": 130.02}, "sites": [["Ru", "4a", 0, 0.2332, 0], ["S", "4a", 0.0952, 0.4214, 0.7863], ["S", "4a", 0.2016, 0.0563, 0.2265], ["S", "4a", 0.3408, 0.4531, 0.633], ["O", "4a", 0.0245, 0.4252, 0.8637], ["O", "4a", 0.0626, 0.2778, 0.6686], ["O", "4a", 0.0945, 0.4049, 0.2226], ["O", "4a", 0.1657, 0.1094, 0.0442], ["O", "4a", 0.2551, 0.3991, 0.9656], ["O", "4a", 0.2556, 0.3093, 0.5897], ["O", "4a", 0.3307, 0.1303, 0.3974], ["O", "4a", 0.3807, 0.4491, 0.2956], ["O", "4a", 0.4583, 0.4217, 0.6457]], "relaxed_in": "r²SCAN", "starting_structure": "a calculated one from the Alexandria database"}, "ground_state": {"method": "r²SCAN", "program": "dft", "energy_above_hull_meV_per_atom": 45, "magnetic_order": "none"}, "notes_on_the_results": {"notes": ["r²SCAN's gap with the coupling, 1.59 eV, is well under HSE06's with spin–orbit coupling, 2.75, which can make the spin splittings many times too large.", "Without the coupling, the valence edge at Γ has three levels within 190 meV. With it, the second pair of levels there lies 114 meV lower than the first, and the third 229 meV lower. The closest fit to one threefold level has a split-off energy of 107 meV. That doesn't count as a value, since without the coupling another level lies only 129 meV beyond them, and may be among those pairs.", "Without the coupling, the conduction edge isn't a threefold level that lies clear of the other bands, so it gets no split-off energy.", "Spins at the valence edge: the band's two branches lie 7.4 meV apart. The edge lies 0.053 Å⁻¹ from Γ, where time reversal makes them meet, and 2.2 meV higher than the band there. Near Γ they part by 2αk, with a linear coefficient α of 0.09 eV Å roughly along [1 0 2] and next to nothing across it. The spins keep mostly to one axis, along [0 1 0]. Their component along it makes up 96% of their squared length, with each direction of k weighted by its splitting squared. Rashba's pattern makes up 31% of the spins' squared length, with the same weights.", "Spins at the conduction edge: the band's two branches lie within 1 meV of each other. Near the zone-boundary point k = (1, 0, 0) they part by 2αk, with a linear coefficient α of 0.07 eV Å along [3 0 2] and next to nothing across it. The spins keep mostly to one axis, along [0 1 0]. Their component along it makes up 94% of their squared length, with each direction of k weighted by its splitting squared. Rashba's pattern makes up 54% of the spins' squared length, with the same weights."]}, "run_times": {"this_property": ["r²SCAN+SOC single point with band energies (26 atoms, 3×3×3 k-mesh, with a search for the band edges over many further k-points): 84 s on 16 vCPUs (AMD EPYC)."]}}